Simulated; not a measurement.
{"material": "amorphous Ge₆Te₇₈Se₁₆", "family": "selector and phase-change alloys", "design": {"base": "Te", "second": "Se", "second_percent": 16, "third": "Ge", "third_percent": 6, "fourth": null, "fourth_percent": 0}, "nominal_atomic_percent": {"Ge": 6.0, "Se": 16.0, "Te": 78.0}, "method": "One cell of this glass, which learned potentials quenched from the melt and DFT then relaxed. One cell's values scatter about the glass's. The melts were cooled under a load, which was chosen to bring six trial glasses near their measured densities. So fast a quench leaves more disorder than a real glass has, and the composition may really crystallise or unmix. VASP then calculated the cells in r²SCAN+rVV10 at one k-point, without spin. A cell counts as relaxed if no force is over 0.15 eV/Å. A learned potential proposes how the ions follow a strain or a field, and directions in which it slides are pinned. That can leave one cell's modulus a fifth too high. The moduli are Voigt's averages, an upper bound. Neighbours are counted within 0.4 Å of the sum of their covalent radii but not across four-membered rings, and their means are over the atoms. The mean bond length averages each kind of bond's median. The formation energy is from the elements' crystals and molecules, whose runs had their own cutoff and k-meshes, with no correction. The electrons' responses are plain r²SCAN's. The spectrum is of independent electrons on a finer mesh, with the empty bands raised by HSE06's shift. Tauc's line is fitted where α is 100,000 to 400,000 per cm. The index is at 1550 nm, from that spectrum alone. The index leaves out the defects' absorption, below the Tauc gap or under 0.25 eV in r²SCAN. A nearly gapless cell's index can be a fifth from the others'.", "check_against_measurements": {"summary": "Against measurements on chalcogenide films and glasses, this method's mean error, and its root-mean-square error in a change, were: density 3% low and 4% (32 cases, and 1 with no value); Young's modulus 14% low and 20% (32 cases); index 7% high and 11% (18 cases); dielectric constant κ 4% high and 24% (8 cases, and 2 with no value); Tauc gap 22% low and 29% (27 cases). Over amorphous materials of all sorts, they were 1% high and 2% for 50 bond lengths, and 1% high and 13% for 53 coordination numbers. Between like materials the Tauc gap did no better than predicting no change. There were too few cases to judge dielectric constant κ. No formation energy or thermal conductivity was compared.", "properties": {"density": {"bar": "met", "least_change_taken_as_resolved": "10%"}, "Young's modulus": {"bar": "missed, with an error in a change of 20%, against a bar of 13% and 44% for predicting no change", "least_change_taken_as_resolved": "22%"}, "refractive index": {"bar": "missed, with an error in a change of 11%, against a bar of 3.5% and 22% for predicting no change", "least_change_taken_as_resolved": "13%"}, "mean bond length": {"bar": "missed, with an error in a change of 2.7% among films, against a bar of 2% and 22% for predicting no change", "least_change_taken_as_resolved": "4%"}, "mean coordination number": {"bar": "missed, with an error in a change of 13% (15% among films), against a bar of 10% and 69% for predicting no change", "least_change_taken_as_resolved": "17%"}}, "failed": {"Tauc gap, between like materials": "an error in a change of 29%, against a bar of 9% and 24% for predicting no change"}}, "atoms_in_the_cell": {"Ge": 6, "Se": 16, "Te": 78}, "density_g_per_cm3": 5.495, "youngs_modulus_gpa": 19.083, "mean_coordination": 2.38, "mean_bond_length_angstrom": 2.732, "formation_energy_ev_per_atom": 0.085, "bulk_modulus_gpa": 15.649, "shear_modulus_gpa": 7.358, "failures": [], "structure_from_the_learned_potential": {"cubic_cell_side_angstrom": 15.141, "positions_angstrom": {"Ge": [[11.619, 0.423, 8.705], [5.644, 5.786, 9.194], [5.12, 0.985, 6.052], [8.058, 1.911, 3.987], [10.311, 3.0, 1.08], [0.016, 14.464, 9.006]], "Se": [[5.347, 7.637, 7.721], [14.306, 6.864, 4.57], [14.461, 13.874, 6.859], [7.783, 4.746, 9.007], [10.27, 2.001, 9.953], [13.268, 14.982, 10.329], [6.466, 0.402, 0.447], [8.441, 3.686, 2.423], [6.8, 14.572, 6.579], [12.372, 3.893, 1.824], [14.115, 0.923, 3.432], [2.891, 8.716, 10.443], [1.089, 12.746, 10.332], [9.99, 13.844, 8.42], [4.076, 2.376, 12.479], [5.647, 1.908, 3.897]], "Te": [[2.579, 0.388, 5.985], [14.862, 4.106, 7.212], [14.23, 14.731, 14.288], [10.349, 11.136, 4.87], [11.771, 10.754, 7.28], [9.364, 12.768, 15.031], [1.648, 1.424, 9.1], [7.588, 9.508, 1.705], [0.328, 8.905, 10.72], [10.223, 10.738, 11.357], [12.814, 10.67, 10.384], [9.09, 9.941, 14.418], [6.628, 2.369, 11.966], [12.696, 11.429, 1.471], [9.854, 6.503, 0.203], [8.348, 0.214, 9.854], [10.233, 8.671, 8.352], [14.774, 8.323, 8.059], [1.584, 11.743, 6.116], [0.258, 11.957, 0.938], [12.596, 6.529, 0.867], [13.445, 12.349, 12.879], [9.403, 14.879, 3.56], [3.32, 12.597, 9.093], [5.717, 12.295, 5.698], [3.102, 10.667, 2.501], [12.038, 1.058, 13.47], [0.096, 2.003, 1.426], [3.984, 6.167, 3.731], [1.061, 4.984, 11.239], [2.706, 14.266, 3.542], [6.473, 6.378, 15.01], [7.989, 12.283, 2.489], [12.586, 7.062, 11.781], [6.244, 9.815, 9.413], [1.402, 6.274, 7.567], [7.621, 0.083, 13.236], [14.338, 5.516, 13.253], [7.559, 10.847, 7.217], [11.657, 4.979, 10.122], [5.879, 6.504, 11.678], [10.88, 13.465, 12.398], [10.71, 0.404, 0.961], [6.273, 5.084, 5.01], [5.009, 13.934, 10.91], [0.439, 9.698, 14.159], [10.026, 6.789, 4.432], [5.722, 10.436, 13.358], [15.14, 4.73, 3.473], [11.169, 6.36, 6.971], [13.972, 3.426, 9.752], [11.407, 9.096, 3.317], [5.654, 2.13, 8.317], [14.104, 13.41, 3.369], [4.736, 8.42, 0.953], [8.753, 6.445, 10.677], [7.426, 7.394, 5.938], [2.955, 4.477, 14.814], [5.473, 4.008, 0.799], [4.825, 9.602, 4.431], [2.964, 9.457, 6.584], [7.014, 11.918, 11.238], [2.799, 1.153, 1.663], [12.868, 1.076, 6.47], [2.452, 4.017, 4.585], [5.401, 13.324, 0.967], [3.742, 4.133, 8.56], [0.78, 8.613, 3.35], [12.825, 9.18, 14.542], [2.136, 6.819, 0.934], [8.764, 2.72, 6.386], [11.292, 3.384, 5.613], [2.919, 13.64, 14.618], [3.05, 6.879, 12.282], [14.529, 10.532, 4.799], [9.773, 4.158, 13.914], [2.497, 0.54, 11.629], [3.14, 11.29, 13.024]]}}, "structure_relaxed_by_dft": {"cubic_cell_side_angstrom": 15.214, "positions_angstrom": {"Ge": [[11.703, 0.384, 8.811], [5.692, 5.931, 9.195], [5.099, 0.995, 6.054], [8.116, 1.903, 3.981], [10.51, 2.992, 1.114], [0.065, 14.609, 9.134]], "Se": [[5.432, 7.771, 7.682], [14.422, 6.471, 4.137], [14.539, 14.131, 6.943], [7.786, 4.772, 9.026], [10.351, 1.931, 10.076], [13.326, 14.922, 10.438], [6.434, 0.519, 0.397], [8.48, 3.539, 2.295], [6.792, 14.69, 6.699], [12.3, 3.999, 2.212], [14.041, 0.614, 3.087], [2.852, 8.755, 10.615], [1.178, 12.802, 10.257], [10.086, 13.917, 8.382], [4.349, 2.669, 12.287], [5.716, 1.879, 3.882]], "Te": [[2.567, 0.348, 5.909], [14.906, 4.184, 7.201], [14.382, 14.618, 14.138], [10.408, 11.241, 4.76], [12.036, 11.159, 7.039], [9.255, 12.849, 0.134], [1.64, 1.52, 9.118], [7.327, 9.644, 2.205], [0.29, 8.855, 10.888], [9.897, 10.937, 11.047], [12.657, 10.511, 10.452], [8.731, 10.047, 15.07], [6.942, 2.37, 11.952], [12.777, 11.365, 1.433], [10.04, 6.561, 0.111], [8.443, 0.14, 9.897], [10.686, 9.037, 8.264], [14.753, 8.427, 8.209], [1.318, 11.649, 6.036], [0.286, 11.949, 1.167], [12.662, 6.603, 1.054], [13.235, 12.054, 12.875], [9.604, 14.982, 3.656], [3.458, 12.869, 9.08], [5.786, 12.372, 5.811], [3.083, 10.677, 2.832], [12.366, 1.171, 13.539], [15.213, 1.459, 1.021], [4.036, 6.246, 3.552], [1.153, 5.059, 11.255], [2.808, 14.391, 3.438], [6.425, 6.513, 15.032], [8.007, 12.795, 2.783], [12.742, 6.994, 11.89], [6.211, 9.858, 9.482], [1.271, 6.459, 7.442], [7.623, 0.062, 13.302], [14.438, 5.355, 13.253], [7.612, 11.007, 7.407], [11.693, 5.053, 10.109], [6.056, 6.626, 11.709], [10.69, 13.224, 12.505], [10.957, 0.438, 0.737], [6.38, 5.241, 4.87], [5.097, 13.967, 11.049], [0.439, 9.946, 14.134], [10.081, 6.822, 4.396], [5.519, 10.404, 13.759], [0.317, 4.368, 3.297], [11.263, 6.26, 6.877], [14.05, 3.532, 9.754], [11.48, 9.113, 3.25], [5.539, 2.199, 8.328], [14.092, 13.214, 3.564], [4.781, 8.481, 1.185], [8.834, 6.664, 10.427], [7.617, 7.487, 5.884], [2.926, 4.446, 14.806], [5.433, 4.127, 0.713], [4.726, 9.606, 4.786], [2.845, 9.606, 6.965], [6.946, 11.813, 11.568], [2.743, 1.301, 1.673], [12.984, 1.123, 6.625], [2.652, 4.09, 4.712], [5.354, 13.514, 0.891], [3.751, 4.318, 8.529], [0.972, 8.412, 3.398], [12.933, 9.101, 14.668], [1.979, 6.766, 0.959], [8.69, 2.809, 6.38], [11.283, 3.509, 5.805], [2.953, 13.734, 14.673], [3.157, 6.842, 12.404], [14.425, 10.195, 4.908], [10.059, 4.142, 14.014], [2.718, 0.841, 11.628], [3.067, 11.384, 13.023]]}}, "run_times": ["melt and quench on a learned NEP in LAMMPS, and an anneal on PET-MAD-S 1.6, 6 runs (100 atoms): 830 to 1,167 s each on 4 vCPUs (AMD EPYC).", "r²SCAN+rVV10 relaxation in VASP, 6 runs (100 atoms): 976 to 3,492 s each on 16 vCPUs (AMD EPYC, Intel Xeon).", "a step, with no result, 4 runs: 65 to 151 s each on 16 vCPUs (AMD EPYC, Intel Xeon).", "r²SCAN+rVV10 elastic constants in VASP, 5 runs (100 atoms): 1,193 to 2,479 s each on 16 vCPUs (AMD EPYC, Intel Xeon).", "HSE06 levels in VASP, 4 runs (100 atoms): 206 to 371 s each on 16 vCPUs (AMD EPYC, Intel Xeon).", "r²SCAN optical spectrum in VASP, 4 runs (100 atoms): 707 to 1,010 s each on 16 vCPUs (AMD EPYC, Intel Xeon).", "r²SCAN+rVV10 elastic constants in VASP, with no result: 408 s on 16 vCPUs (AMD EPYC)."]}